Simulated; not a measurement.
{"material": "amorphous Al₁O₁.₂₉N₀.₁₄ on 3C-SiC", "family": "amorphous insulators on silicon, germanium and other cubic channels", "design": {"channel": "3C-SiC", "host": "Al", "guest": null, "share": 0.2, "nitrogen": 0.1}, "what": "one periodic stack of amorphous Al₁O₁.₂₉N₀.₁₄ and 3C-SiC(001), with two interfaces", "formula": "Al42C60N8O71Si70", "method": "A stack is periodic, with two abrupt interfaces on 3C-SiC(001), and has no native oxide, interlayer, hydrogen or fixed charge. Both of the channel's faces end in Si. The insulator has just enough extra anions to take the electrons of the faces' cut bonds. The insulator was melted and quenched between the faces by the learned potential PET-MAD, with every mass set to 25 u, under restraints that keep the channel whole, its back bonds free of anions, the anions apart and the film unpolarised. Then r²SCAN relaxed it for up to about eight steps at one k-point, with the channel's inner planes held, and lined up the two sides by the potentials at their atoms. The insulator's edges are medians over 6 cells of the glass alone, which PET-MAD quenched and r²SCAN relaxed. They are from PBE0 with 1/ε∞ of exact exchange, in one snapshot of PET-MAD's zero-point and 300 K vibrations. The channel's edges are HSE06's at r²SCAN's lattice, with the valence edge raised as spin–orbit coupling raises r²SCAN's. The code is our DFT code, but for the channel's lattice and spin–orbit shift and the glass's ε∞, which are VASP's.", "check_against_measurements": {"summary": "This method failed its check, against internal photoemission from one group on 12 channels and photoemission from seven groups on silicon. Between channels, a change in the insulator's conduction edge over the channel's valence edge was 0.68 eV off (root mean square), where 0.5 was allowed and predicting no change gives 0.70. A change of insulator was 0.69 eV off for electrons, against 0.64, and 0.87 for holes, against 0.92. Without silica, both were about twice as far off as predicting no change. Against internal photoemission, the conduction edges of insulators other than silica lay 0.5 eV too low on silicon, on average, and 0.5 eV too high on germanium. Barriers for holes were 0.7 eV too high on average, and Al₂O₃'s and HfO₂'s on silicon 0.9 to 2.3 eV too high. Nine of the alloy channels weren't compared, SiGe among them. The channel's gap, which the barrier for electrons subtracts, is unchecked, as are the density, the permittivity and the bonds.", "properties": {}}, "caveats": ["The potential feels no long-range field, and it sets where the ions near the interface end up, and so the interface's dipole. Melting eight pairs again in r²SCAN moved their mean barriers by up to 0.7 eV, and the standard errors leave that out.", "A stack has a gap if r²SCAN gives it over 0.3 eV at its one k-point. The others are averaged in, and the mean is unsound if they are the majority.", "By our own rule, a cell is partly crystallised if its cations' strongest Bragg peak is over half a perfect crystal's. Glassy ones have 0.15 to 0.4 of it, and some lie between.", "The hybrid's gaps of these glasses can miss those of real films by about 2 eV either way. Silica's is 9.9 eV against a measured 8.9 (Afanas'ev and Stesmans, 2000)."], "this_stack": {"electron_barrier_ev": 1.509, "hole_barrier_ev": 2.75, "r2scan_gap_at_one_k_point_ev": 1.957}, "mean_of_all_stacks": {"electron_barrier_ev": 2.34, "hole_barrier_ev": 1.918, "percent_with_a_gap": 100.0}, "partly_crystallised": false, "strongest_bragg_peak_of_the_cations": 0.294, "mean_atom_of_the_channel_faces": {"bonds_to_insulator_anions": 1.95, "bonds_to_insulator_cations": 0.0, "bonds_along_the_face": 0.0, "share_with_under_four_bonds": 0.05}, "largest_force_left_ev_angstrom": 0.126, "quench_ps": 13.8, "structure_from_learned_potential": {"lattice_angstrom": [[8.708, 4.354, 0.0], [-4.354, 8.708, 0.0], [0.0, 0.0, 31.8]], "sites_fractional": [["Si", 0.9773, 0.9847, 0.4115], ["Si", 0.3281, 0.1278, 0.4157], ["Si", 0.1998, 0.4, 0.4101], ["Si", 0.4902, 0.5035, 0.411], ["Si", 0.403, 0.8062, 0.4082], ["Si", 0.6889, 0.9007, 0.4083], ["Si", 0.6179, 0.2065, 0.4076], ["Si", 0.9056, 0.3002, 0.4102], ["Si", 0.7621, 0.5912, 0.4065], ["Si", 0.1164, 0.7064, 0.4133], ["C", 0.2556, 0.2539, 0.3763], ["C", 0.3485, 0.9615, 0.3792], ["C", 0.448, 0.6524, 0.3755], ["C", 0.5528, 0.3564, 0.3765], ["C", 0.6524, 0.0517, 0.3744], ["C", 0.7476, 0.7493, 0.3762], ["C", 0.8501, 0.453, 0.3776], ["C", 0.9527, 0.1465, 0.3778], ["C", 0.0465, 0.8449, 0.3771], ["C", 0.15, 0.5535, 0.3777], ["Si", 0.1039, 0.198, 0.3433], ["Si", 0.1986, 0.9037, 0.3438], ["Si", 0.2981, 0.6007, 0.342], ["Si", 0.402, 0.3021, 0.3419], ["Si", 0.4983, 0.0032, 0.3423], ["Si", 0.596, 0.6989, 0.3411], ["Si", 0.6995, 0.4012, 0.3415], ["Si", 0.8033, 0.0997, 0.3417], ["Si", 0.9008, 0.7975, 0.342], ["Si", 0.0018, 0.5035, 0.3429], ["C", 0.15, 0.05, 0.3081], ["C", 0.45, 0.15, 0.3081], ["C", 0.35, 0.45, 0.3081], ["C", 0.65, 0.55, 0.3081], ["C", 0.55, 0.85, 0.3081], ["C", 0.85, 0.95, 0.3081], ["C", 0.75, 0.25, 0.3081], ["C", 0.05, 0.35, 0.3081], ["C", 0.95, 0.65, 0.3081], ["C", 0.25, 0.75, 0.3081], ["Si", 0.0, 0.0, 0.2738], ["Si", 0.3, 0.1, 0.2738], ["Si", 0.2, 0.4, 0.2738], ["Si", 0.5, 0.5, 0.2738], ["Si", 0.4, 0.8, 0.2738], ["Si", 0.7, 0.9, 0.2738], ["Si", 0.6, 0.2, 0.2738], ["Si", 0.9, 0.3, 0.2738], ["Si", 0.8, 0.6, 0.2738], ["Si", 0.1, 0.7, 0.2738], ["C", 0.25, 0.25, 0.2396], ["C", 0.35, 0.95, 0.2396], ["C", 0.45, 0.65, 0.2396], ["C", 0.55, 0.35, 0.2396], ["C", 0.65, 0.05, 0.2396], ["C", 0.75, 0.75, 0.2396], ["C", 0.85, 0.45, 0.2396], ["C", 0.95, 0.15, 0.2396], ["C", 0.05, 0.85, 0.2396], ["C", 0.15, 0.55, 0.2396], ["Si", 0.1, 0.2, 0.2054], ["Si", 0.2, 0.9, 0.2054], ["Si", 0.3, 0.6, 0.2054], ["Si", 0.4, 0.3, 0.2054], ["Si", 0.5, 1.0, 0.2054], ["Si", 0.6, 0.7, 0.2054], ["Si", 0.7, 0.4, 0.2054], ["Si", 0.8, 0.1, 0.2054], ["Si", 0.9, 0.8, 0.2054], ["Si", 1.0, 0.5, 0.2054], ["C", 0.15, 0.05, 0.1712], ["C", 0.45, 0.15, 0.1712], ["C", 0.35, 0.45, 0.1712], ["C", 0.65, 0.55, 0.1712], ["C", 0.55, 0.85, 0.1712], ["C", 0.85, 0.95, 0.1712], ["C", 0.75, 0.25, 0.1712], ["C", 0.05, 0.35, 0.1712], ["C", 0.95, 0.65, 0.1712], ["C", 0.25, 0.75, 0.1712], ["Si", 0.0, 0.0, 0.1369], ["Si", 0.3, 0.1, 0.1369], ["Si", 0.2, 0.4, 0.1369], ["Si", 0.5, 0.5, 0.1369], ["Si", 0.4, 0.8, 0.1369], ["Si", 0.7, 0.9, 0.1369], ["Si", 0.6, 0.2, 0.1369], ["Si", 0.9, 0.3, 0.1369], ["Si", 0.8, 0.6, 0.1369], ["Si", 0.1, 0.7, 0.1369], ["C", 0.25, 0.25, 0.1027], ["C", 0.35, 0.95, 0.1027], ["C", 0.45, 0.65, 0.1027], ["C", 0.55, 0.35, 0.1027], ["C", 0.65, 0.05, 0.1027], ["C", 0.75, 0.75, 0.1027], ["C", 0.85, 0.45, 0.1027], ["C", 0.95, 0.15, 0.1027], ["C", 0.05, 0.85, 0.1027], ["C", 0.15, 0.55, 0.1027], ["Si", 0.1009, 0.1987, 0.0685], ["Si", 0.2042, 0.9005, 0.0669], ["Si", 0.3001, 0.6017, 0.0689], ["Si", 0.3989, 0.3006, 0.0693], ["Si", 0.494, 0.0005, 0.067], ["Si", 0.5967, 0.702, 0.0684], ["Si", 0.7039, 0.3983, 0.0682], ["Si", 0.8013, 0.0999, 0.0686], ["Si", 0.8982, 0.7988, 0.0683], ["Si", 0.9949, 0.4989, 0.0677], ["C", 0.1546, 0.0505, 0.0322], ["C", 0.4464, 0.1547, 0.0335], ["C", 0.3486, 0.4508, 0.0361], ["C", 0.6485, 0.5487, 0.0356], ["C", 0.5405, 0.8497, 0.0314], ["C", 0.8499, 0.9489, 0.0347], ["C", 0.755, 0.2486, 0.0328], ["C", 0.0473, 0.3485, 0.0353], ["C", 0.9409, 0.6476, 0.0312], ["C", 0.2505, 0.7474, 0.0326], ["Si", 0.0047, 0.9861, 1.0], ["Si", 0.2922, 0.1366, 0.9968], ["Si", 0.1922, 0.4164, 0.0033], ["Si", 0.502, 0.4849, 0.0029], ["Si", 0.3988, 0.7683, 0.9929], ["Si", 0.6933, 0.915, 0.0021], ["Si", 0.6, 0.1996, 0.0011], ["Si", 0.9156, 0.2743, 0.9981], ["Si", 0.7754, 0.6206, 0.9986], ["Si", 0.0973, 0.6998, 0.9997], ["O", 0.8271, 0.945, 0.4335], ["Al", 0.1162, 0.9756, 0.645], ["O", 0.6222, 0.7723, 0.8813], ["O", 0.2442, 0.0476, 0.5308], ["O", 0.3108, 0.6372, 0.6726], ["O", 0.9, 0.0279, 0.8529], ["Al", 0.8469, 0.8771, 0.542], ["O", 0.7382, 0.2663, 0.8935], ["N", 0.0933, 0.8611, 0.7913], ["O", 0.957, 0.1257, 0.9755], ["Al", 0.0657, 0.9922, 0.8373], ["O", 0.0243, 0.5969, 0.8036], ["Al", 0.9769, 0.5462, 0.8584], ["O", 0.5312, 0.6728, 0.7305], ["O", 0.946, 0.3358, 0.5833], ["Al", 0.3645, 0.207, 0.6299], ["Al", 0.4253, 0.94, 0.614], ["O", 0.0211, 0.8823, 0.5235], ["Al", 0.2533, 0.189, 0.7787], ["Al", 0.083, 0.2775, 0.6149], ["Al", 0.3098, 0.4848, 0.6411], ["O", 0.7035, 0.2536, 0.5483], ["O", 0.2822, 0.6303, 0.784], ["O", 0.2661, 0.7545, 0.434], ["O", 0.8383, 0.643, 0.7354], ["O", 0.8503, 0.8322, 0.9031], ["O", 0.3447, 0.4535, 0.4341], ["O", 0.0493, 0.3559, 0.4326], ["O", 0.7923, 0.1436, 0.7193], ["Al", 0.9236, 0.7353, 0.7802], ["O", 0.3205, 0.6966, 0.8609], ["O", 0.9083, 0.3771, 0.9596], ["O", 0.4859, 0.1562, 0.434], ["O", 0.1383, 0.9481, 0.8884], ["O", 0.2873, 0.0387, 0.644], ["O", 0.6479, 0.3984, 0.7468], ["Al", 0.4159, 0.74, 0.7704], ["Al", 0.1139, 0.2808, 0.7111], ["Al", 0.7413, 0.6912, 0.9135], ["O", 0.4577, 0.3757, 0.6419], ["O", 0.5469, 0.8525, 0.4334], ["O", 0.4848, 0.8463, 0.8072], ["Al", 0.6451, 0.4059, 0.639], ["O", 0.3666, 0.8323, 0.5733], ["Al", 0.0795, 0.6626, 0.5965], ["O", 0.337, 0.0768, 0.9529], ["O", 0.1397, 0.143, 0.8192], ["O", 0.7592, 0.2533, 0.4334], ["Al", 0.1944, 0.8837, 0.5501], ["Al", 0.6663, 0.1322, 0.5892], ["O", 0.7165, 0.2356, 0.6372], ["Al", 0.8425, 0.4869, 0.5624], ["Al", 0.1407, 0.6939, 0.6838], ["Al", 0.7535, 0.2621, 0.7582], ["O", 0.7315, 0.5532, 0.9522], ["N", 0.8133, 0.0261, 0.5736], ["Al", 0.4376, 0.7614, 0.6904], ["N", 0.8496, 0.265, 0.8043], ["Al", 0.764, 0.893, 0.8547], ["O", 0.5527, 0.3445, 0.9768], ["N", 0.0507, 0.8415, 0.9699], ["Al", 0.0361, 0.7028, 0.5073], ["Al", 0.1498, 0.5242, 0.7686], ["O", 0.7322, 0.5156, 0.6749], ["Al", 0.1241, 0.097, 0.4887], ["Al", 0.0282, 0.291, 0.8139], ["Al", 0.7829, 0.1727, 0.85], ["Al", 0.4863, 0.0255, 0.8242], ["Al", 0.6744, 0.5599, 0.7283], ["N", 0.4803, 0.1084, 0.5934], ["O", 0.7974, 0.7885, 0.8119], ["O", 0.1474, 0.5555, 0.9764], ["Al", 0.0255, 0.8274, 0.9124], ["O", 0.0619, 0.6958, 0.8749], ["O", 0.2526, 0.5699, 0.5944], ["O", 0.74, 0.784, 0.5093], ["O", 0.3334, 0.8433, 0.7301], ["O", 0.2506, 0.1741, 0.4578], ["O", 0.1168, 0.8482, 0.604], ["Al", 0.3575, 0.6589, 0.5528], ["O", 0.6771, 0.478, 0.5903], ["O", 0.8192, 0.549, 0.8832], ["O", 0.4152, 0.1364, 0.7888], ["O", 0.0137, 0.132, 0.6467], ["O", 0.4409, 0.3223, 0.531], ["O", 0.9911, 0.1899, 0.5081], ["O", 0.1791, 0.1097, 0.7299], ["O", 0.2121, 0.7146, 0.5241], ["O", 0.9523, 0.3513, 0.6902], ["O", 0.744, 0.487, 0.5147], ["O", 0.4603, 0.6191, 0.9759], ["Al", 0.5943, 0.4059, 0.5401], ["O", 0.0815, 0.5826, 0.7213], ["Al", 0.4601, 0.7944, 0.8626], ["Al", 0.8521, 0.1996, 0.6725], ["N", 0.1524, 0.3435, 0.7646], ["O", 0.0147, 0.6679, 0.4527], ["O", 0.6556, 0.0425, 0.8397], ["O", 0.24, 0.249, 0.5893], ["O", 0.0198, 0.6191, 0.6481], ["Al", 0.1782, 0.7146, 0.8298], ["Al", 0.6531, 0.6354, 0.4976], ["Al", 0.7938, 0.407, 0.919], ["O", 0.0577, 0.3925, 0.8569], ["O", 0.5044, 0.5931, 0.5289], ["O", 0.736, 0.7753, 0.9754], ["O", 0.3533, 0.8218, 0.9473], ["N", 0.6312, 0.5651, 0.4404], ["N", 0.9558, 0.6332, 0.556], ["Al", 0.172, 0.9289, 0.7411], ["O", 0.6477, 0.0557, 0.9763], ["O", 0.5125, 0.8472, 0.651], ["Al", 0.8747, 0.1877, 0.5472], ["O", 0.4082, 0.9707, 0.8717], ["Al", 0.36, 0.18, 0.5491], ["Al", 0.9166, 0.5382, 0.6917], ["Al", 0.3012, 0.9595, 0.9155], ["O", 0.0981, 0.869, 0.691], ["O", 0.0841, 0.9833, 0.4486], ["O", 0.2005, 0.341, 0.6608], ["O", 0.2364, 0.2835, 0.9769]]}, "structure_after_r2scan": {"lattice_angstrom": [[8.708, 4.354, 0.0], [-4.354, 8.708, 0.0], [0.0, 0.0, 31.8]], "sites_fractional": [["Si", 0.977, 0.9832, 0.4121], ["Si", 0.3298, 0.1261, 0.4156], ["Si", 0.2004, 0.4, 0.41], ["Si", 0.4912, 0.502, 0.4113], ["Si", 0.403, 0.8057, 0.4084], ["Si", 0.6882, 0.8999, 0.4082], ["Si", 0.6186, 0.2059, 0.4075], ["Si", 0.9061, 0.299, 0.4101], ["Si", 0.763, 0.5901, 0.4067], ["Si", 0.1164, 0.7051, 0.4138], ["C", 0.2557, 0.2529, 0.3768], ["C", 0.3487, 0.9611, 0.3793], ["C", 0.4481, 0.6515, 0.3759], ["C", 0.5531, 0.3556, 0.3765], ["C", 0.6526, 0.0513, 0.3744], ["C", 0.7474, 0.7482, 0.3763], ["C", 0.8505, 0.4523, 0.3777], ["C", 0.9532, 0.1453, 0.3781], ["C", 0.0463, 0.8442, 0.3776], ["C", 0.1502, 0.5533, 0.378], ["Si", 0.1039, 0.1977, 0.3435], ["Si", 0.1984, 0.9031, 0.344], ["Si", 0.2985, 0.6007, 0.3423], ["Si", 0.4022, 0.3019, 0.3421], ["Si", 0.4985, 0.0033, 0.3424], ["Si", 0.5957, 0.6982, 0.3413], ["Si", 0.6993, 0.401, 0.3416], ["Si", 0.8036, 0.099, 0.3419], ["Si", 0.9009, 0.7972, 0.3422], ["Si", 0.0019, 0.5033, 0.343], ["C", 0.15, 0.05, 0.3081], ["C", 0.45, 0.15, 0.3081], ["C", 0.35, 0.45, 0.3081], ["C", 0.65, 0.55, 0.3081], ["C", 0.55, 0.85, 0.3081], ["C", 0.85, 0.95, 0.3081], ["C", 0.75, 0.25, 0.3081], ["C", 0.05, 0.35, 0.3081], ["C", 0.95, 0.65, 0.3081], ["C", 0.25, 0.75, 0.3081], ["Si", 0.0, 0.0, 0.2738], ["Si", 0.3, 0.1, 0.2738], ["Si", 0.2, 0.4, 0.2738], ["Si", 0.5, 0.5, 0.2738], ["Si", 0.4, 0.8, 0.2738], ["Si", 0.7, 0.9, 0.2738], ["Si", 0.6, 0.2, 0.2738], ["Si", 0.9, 0.3, 0.2738], ["Si", 0.8, 0.6, 0.2738], ["Si", 0.1, 0.7, 0.2738], ["C", 0.25, 0.25, 0.2396], ["C", 0.35, 0.95, 0.2396], ["C", 0.45, 0.65, 0.2396], ["C", 0.55, 0.35, 0.2396], ["C", 0.65, 0.05, 0.2396], ["C", 0.75, 0.75, 0.2396], ["C", 0.85, 0.45, 0.2396], ["C", 0.95, 0.15, 0.2396], ["C", 0.05, 0.85, 0.2396], ["C", 0.15, 0.55, 0.2396], ["Si", 0.1, 0.2, 0.2054], ["Si", 0.2, 0.9, 0.2054], ["Si", 0.3, 0.6, 0.2054], ["Si", 0.4, 0.3, 0.2054], ["Si", 0.5, 1.0, 0.2054], ["Si", 0.6, 0.7, 0.2054], ["Si", 0.7, 0.4, 0.2054], ["Si", 0.8, 0.1, 0.2054], ["Si", 0.9, 0.8, 0.2054], ["Si", 1.0, 0.5, 0.2054], ["C", 0.15, 0.05, 0.1712], ["C", 0.45, 0.15, 0.1712], ["C", 0.35, 0.45, 0.1712], ["C", 0.65, 0.55, 0.1712], ["C", 0.55, 0.85, 0.1712], ["C", 0.85, 0.95, 0.1712], ["C", 0.75, 0.25, 0.1712], ["C", 0.05, 0.35, 0.1712], ["C", 0.95, 0.65, 0.1712], ["C", 0.25, 0.75, 0.1712], ["Si", 0.0, 0.0, 0.1369], ["Si", 0.3, 0.1, 0.1369], ["Si", 0.2, 0.4, 0.1369], ["Si", 0.5, 0.5, 0.1369], ["Si", 0.4, 0.8, 0.1369], ["Si", 0.7, 0.9, 0.1369], ["Si", 0.6, 0.2, 0.1369], ["Si", 0.9, 0.3, 0.1369], ["Si", 0.8, 0.6, 0.1369], ["Si", 0.1, 0.7, 0.1369], ["C", 0.25, 0.25, 0.1027], ["C", 0.35, 0.95, 0.1027], ["C", 0.45, 0.65, 0.1027], ["C", 0.55, 0.35, 0.1027], ["C", 0.65, 0.05, 0.1027], ["C", 0.75, 0.75, 0.1027], ["C", 0.85, 0.45, 0.1027], ["C", 0.95, 0.15, 0.1027], ["C", 0.05, 0.85, 0.1027], ["C", 0.15, 0.55, 0.1027], ["Si", 0.1015, 0.1982, 0.0684], ["Si", 0.2046, 0.9002, 0.0669], ["Si", 0.3007, 0.6012, 0.0688], ["Si", 0.399, 0.3, 0.0692], ["Si", 0.4949, 0.9999, 0.0671], ["Si", 0.5973, 0.7013, 0.0683], ["Si", 0.7042, 0.3982, 0.0682], ["Si", 0.8018, 0.0994, 0.0685], ["Si", 0.8981, 0.7983, 0.0682], ["Si", 0.9952, 0.4986, 0.0678], ["C", 0.1555, 0.0497, 0.0322], ["C", 0.4467, 0.1536, 0.0337], ["C", 0.3489, 0.4501, 0.0363], ["C", 0.6494, 0.5483, 0.0355], ["C", 0.5421, 0.8488, 0.0316], ["C", 0.8504, 0.9481, 0.0348], ["C", 0.7552, 0.2484, 0.033], ["C", 0.0477, 0.3483, 0.0357], ["C", 0.9408, 0.6471, 0.0314], ["C", 0.2521, 0.7474, 0.0329], ["Si", 0.0054, 0.9855, 0.0002], ["Si", 0.2934, 0.1347, 0.997], ["Si", 0.1929, 0.4146, 0.0038], ["Si", 0.5022, 0.4847, 0.0035], ["Si", 0.4016, 0.7688, 0.9938], ["Si", 0.6945, 0.9136, 0.0024], ["Si", 0.6002, 0.199, 0.0018], ["Si", 0.9161, 0.274, 0.999], ["Si", 0.7761, 0.6199, 0.9987], ["Si", 0.0987, 0.699, 0.0007], ["O", 0.8258, 0.9431, 0.4337], ["Al", 0.1252, 0.9579, 0.6461], ["O", 0.6388, 0.7679, 0.8807], ["O", 0.2496, 0.0312, 0.5318], ["O", 0.322, 0.6182, 0.6741], ["O", 0.9177, 0.0216, 0.8534], ["Al", 0.8513, 0.867, 0.5422], ["O", 0.7487, 0.2618, 0.8926], ["N", 0.1111, 0.8465, 0.7927], ["O", 0.9568, 0.1257, 0.9763], ["Al", 0.0818, 0.9805, 0.837], ["O", 0.0415, 0.5833, 0.8057], ["Al", 0.9977, 0.5306, 0.8611], ["O", 0.5437, 0.6555, 0.7318], ["O", 0.9519, 0.3204, 0.5868], ["Al", 0.3741, 0.1863, 0.631], ["Al", 0.4335, 0.9207, 0.6145], ["O", 0.0257, 0.8643, 0.5256], ["Al", 0.2715, 0.1761, 0.7786], ["Al", 0.0914, 0.261, 0.6168], ["Al", 0.3188, 0.4667, 0.6423], ["O", 0.7117, 0.2401, 0.5507], ["O", 0.2991, 0.6159, 0.7858], ["O", 0.2664, 0.7548, 0.4344], ["O", 0.851, 0.6227, 0.7376], ["O", 0.8693, 0.8225, 0.902], ["O", 0.3453, 0.452, 0.4345], ["O", 0.0506, 0.3533, 0.4329], ["O", 0.8018, 0.1251, 0.7212], ["Al", 0.9391, 0.7182, 0.7813], ["O", 0.3392, 0.6884, 0.8615], ["O", 0.9099, 0.3753, 0.9602], ["O", 0.487, 0.1568, 0.4341], ["O", 0.1558, 0.9358, 0.8875], ["O", 0.2966, 0.0196, 0.6453], ["O", 0.6593, 0.3811, 0.7497], ["Al", 0.431, 0.7267, 0.7715], ["Al", 0.1257, 0.2664, 0.7127], ["Al", 0.7565, 0.6869, 0.9132], ["O", 0.4653, 0.3553, 0.6439], ["O", 0.5465, 0.8527, 0.4336], ["O", 0.5003, 0.8373, 0.8073], ["Al", 0.6538, 0.3883, 0.6408], ["O", 0.3718, 0.8154, 0.574], ["Al", 0.0867, 0.6436, 0.5974], ["O", 0.3405, 0.078, 0.9527], ["O", 0.1601, 0.1299, 0.8197], ["O", 0.7598, 0.2523, 0.4335], ["Al", 0.1994, 0.8667, 0.5506], ["Al", 0.674, 0.1164, 0.5909], ["O", 0.7239, 0.218, 0.6396], ["Al", 0.8473, 0.4704, 0.5636], ["Al", 0.1517, 0.6771, 0.6846], ["Al", 0.7685, 0.2467, 0.7596], ["O", 0.7354, 0.5517, 0.9518], ["N", 0.8215, 0.0121, 0.5755], ["Al", 0.4498, 0.7427, 0.6913], ["N", 0.8713, 0.2556, 0.8046], ["Al", 0.7822, 0.8862, 0.8542], ["O", 0.5538, 0.3443, 0.9775], ["N", 0.0538, 0.8404, 0.9706], ["Al", 0.04, 0.6857, 0.5083], ["Al", 0.1664, 0.5117, 0.7698], ["O", 0.7429, 0.4964, 0.677], ["Al", 0.1305, 0.0879, 0.4898], ["Al", 0.0496, 0.2785, 0.8151], ["Al", 0.8002, 0.1665, 0.8502], ["Al", 0.5052, 0.0169, 0.8235], ["Al", 0.6863, 0.5415, 0.7304], ["N", 0.4885, 0.0896, 0.5942], ["O", 0.8154, 0.7812, 0.8118], ["O", 0.1477, 0.5541, 0.9774], ["Al", 0.0438, 0.8176, 0.913], ["O", 0.0828, 0.6799, 0.8775], ["O", 0.2614, 0.5525, 0.596], ["O", 0.7447, 0.7681, 0.5117], ["O", 0.3472, 0.8273, 0.7308], ["O", 0.2547, 0.1642, 0.459], ["O", 0.1237, 0.8303, 0.6053], ["Al", 0.3629, 0.6422, 0.5537], ["O", 0.6826, 0.4628, 0.5924], ["O", 0.8367, 0.5413, 0.8839], ["O", 0.4341, 0.1247, 0.7875], ["O", 0.0226, 0.1147, 0.6481], ["O", 0.4473, 0.306, 0.5338], ["O", 0.0022, 0.1812, 0.5119], ["O", 0.1918, 0.0955, 0.7308], ["O", 0.2166, 0.6966, 0.5256], ["O", 0.9618, 0.3328, 0.6931], ["O", 0.7473, 0.4721, 0.5161], ["O", 0.4612, 0.6192, 0.9767], ["Al", 0.5998, 0.3916, 0.5418], ["O", 0.0939, 0.5687, 0.723], ["Al", 0.4758, 0.7897, 0.8631], ["Al", 0.8614, 0.1816, 0.6743], ["N", 0.1709, 0.3309, 0.7654], ["O", 0.0177, 0.6623, 0.4537], ["O", 0.6743, 0.0353, 0.8389], ["O", 0.2478, 0.2293, 0.5914], ["O", 0.0306, 0.5995, 0.6495], ["Al", 0.1948, 0.7022, 0.8314], ["Al", 0.6574, 0.6205, 0.4983], ["Al", 0.7974, 0.403, 0.9195], ["O", 0.0799, 0.3779, 0.8584], ["O", 0.5101, 0.576, 0.5306], ["O", 0.7387, 0.775, 0.9748], ["O", 0.361, 0.8231, 0.9478], ["N", 0.633, 0.561, 0.441], ["N", 0.9641, 0.6117, 0.5571], ["Al", 0.1866, 0.9138, 0.7418], ["O", 0.6478, 0.0549, 0.9772], ["O", 0.5212, 0.8266, 0.651], ["Al", 0.8827, 0.1742, 0.5497], ["O", 0.4264, 0.9663, 0.8717], ["Al", 0.366, 0.1623, 0.5502], ["Al", 0.928, 0.52, 0.6935], ["Al", 0.316, 0.9592, 0.9151], ["O", 0.1101, 0.852, 0.6922], ["O", 0.0788, 0.9786, 0.4505], ["O", 0.2069, 0.327, 0.6623], ["O", 0.2362, 0.2816, 0.9776]]}, "definitions": "The barrier for holes is the channel's valence edge less the insulator's, and that for electrons is the insulator's conduction edge less the channel's. By our own rule, the glass's valence edge passes over one filled level for every 20 anions, which in oxides usually puts it 0.2 to 0.7 eV under the highest, and with nitrogen can put it further. Its conduction edge passes over up to as many empty levels that are spread over fewer than ten atoms.", "run_times": ["r²SCAN and HSE06 on the channel's crystal in our DFT code (8 atoms): 9 s on 16 vCPUs (AMD EPYC).", "melt, quench and vibrations of the glass with PET-MAD, 6 runs (124 atoms): 1,336 to 3,092 s each on 4 vCPUs (AMD EPYC, Intel Xeon).", "r²SCAN relaxation of the glass in our DFT code, 6 runs (124 atoms): 96 to 401 s each on 16 vCPUs (AMD EPYC, Intel Xeon).", "levels of the glass in our DFT code, once with HSE06 and twice with dielectric-dependent PBE0, 6 runs (124 atoms): 102 to 258 s each on 16 vCPUs (AMD EPYC, Intel Xeon).", "melt and quench of the insulator on the channel with PET-MAD, 10 runs (251 atoms): 717 to 2,773 s each on 16 vCPUs (AMD EPYC, Intel Xeon).", "r²SCAN relaxation of the stack in our DFT code, 10 runs (251 atoms): 54 to 214 s each on 16 vCPUs (AMD EPYC, Intel Xeon)."]}